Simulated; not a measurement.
{"formula": "YSc3Se6", "space_group": "P2_1/m", "property": "point defect", "of": {"defect": "interstitial Se"}, "method": {"name": "r²SCAN supercell at one k-point, searched from several starting structures in PBEsol, corrected for its size, and set against HSE06's band edges", "program": "VASP 6.6.1, with our DFT code for the band edges and the permittivity, and pydefect 0.10.1 for the correction"}, "notes": ["Charges from +2 to −2 were calculated, in a supercell of 60 atoms whose images lie 11.4 Å apart. There, at one mean-value k-point, away from Γ, VASP relaxed 16 defect structures with PBEsol, and then, with r²SCAN, the best at each charge that the defect held. A relaxation stops, often at its first step in the second functional, once it is predicted to gain under 4 meV more in the first or 8 meV in the second, and that gain is counted. One that runs out of steps may have up to 50 meV left. The size correction (after Kumagai and Oba) uses a static permittivity of 18 to 22 by axis."], "caution": "Some of these results are doubtful; see the notes after them.", "values": {"host_band_gap_eV": 1.17, "stable_charges": [2, 0, -2], "further_charges_may_be_stable": true, "transition_levels": [{"charges": "+2/0", "above_valence_band_eV": 0.34, "below_conduction_band_eV": 0.83}, {"charges": "0/-2", "above_valence_band_eV": 1.06, "below_conduction_band_eV": 0.11}], "formation_energy_with_fermi_level_at_valence_band_top_eV": {"+2": 1.09, "+1": 1.48, "0": 1.77, "-1": 2.86, "-2": 3.9}, "formation_energy_with_fermi_level_in_mid_gap_eV": 1.77, "growth_for_these_energies": {"favours_the_defect": "most", "chemical_potentials_from_elements_at_0_K_eV": {"Se": 0.0}, "in_equilibrium_with": ["the phases into which the crystal would decompose, in its place", "elemental Se"]}, "opposite_growth": {"chemical_potentials_from_elements_at_0_K_eV": {"Se": -2.03}, "in_equilibrium_with": ["the phases into which the crystal would decompose, in its place", "solid Sc₂Se₃ from the Materials Project", "solid Sc₃Se₄ (structure by analogy)"], "adds_to_formation_energy_eV": 2.03}, "capture_of_a_carrier": {"charge_before": 2, "captures": "electron", "zero_phonon_line_eV": 0.79, "relaxation_energy_eV": 0.36, "mean_phonon_energy_meV": 17, "huang_rhys_factor": 21.1, "classical_barrier_to_nonradiative_capture_eV": 0.12, "emission_peak_if_radiative_eV": 0.42, "emission_width_at_300_K_eV": 0.33}}, "structure": {"cell": {"a": 11.561, "b": 3.909, "c": 11.381, "beta": 112.37}, "sites": [["Y", "2e", 0.0491, 0.25, 0.2056], ["Sc", "2e", 0.1662, 0.25, 0.5957], ["Sc", "2e", 0.437, 0.25, 0.338], ["Sc", "2e", 0.7058, 0.25, 0.9802], ["Se", "2e", 0.1064, 0.25, 0.9684], ["Se", "2e", 0.3923, 0.25, 0.5616], ["Se", "2e", 0.4534, 0.25, 0.113], ["Se", "2e", 0.7418, 0.25, 0.757], ["Se", "2e", 0.7911, 0.25, 0.2385], ["Se", "2e", 0.9264, 0.25, 0.5878]], "relaxed_in": "r²SCAN", "starting_structure": "a calculated one from the Alexandria database"}, "ground_state": {"method": "r²SCAN", "program": "our DFT code", "energy_above_hull_meV_per_atom": 38, "magnetic_order": "none"}, "notes_on_the_results": {"notes": ["Aligned by the mean electrostatic potential, HSE06's valence-band top lies 0.21 eV below r²SCAN's, and its conduction-band bottom 0.18 eV above r²SCAN's, whose gap is 0.78 eV with the supercell's settings. Unless it is said below, a deep level stays put while those edges move, so its depth changes by that edge's shift.", "The level (+2/0) takes more than one electron at once, but there the charge +1 lies 0.05 eV higher, so near that a negative U isn't shown. The level (0/−2) takes more than one electron at once, but there the charge −1 lies 0.03 eV higher, so near that a negative U isn't shown.", "At a charge of −2, it has 3 Sc at 2.65 Å and 5 Se at 2.89 to 3.14 Å. At a charge of 0, it has 1 Se at 2.36 Å and 2 Sc at 2.58 to 2.79 Å. At a charge of +2, it has 4 Se at 2.57 to 2.75 Å and 1 Sc at 2.78 Å.", "These energies put the crystal 38 meV per atom above its competing phases of other formulas, so it is taken as level with them, which narrows the chemical potentials' range or fixes them.", "At a charge of +2 the defect can capture an electron from the conduction-band bottom, which frees 0.79 eV. The atoms then move, by 3.3 amu^½ Å in mass-weighted distance, and give 0.36 eV to phonons, so the emission peaks at 0.42 eV. Of that relaxation, 0.09 eV is the correction for the cell's size, mostly for the ions' polarisation beyond it. The motion and its forces are only those within the cell. By the forces that set off that motion, the phonons' mean energy is 17 meV, and so the Huang–Rhys factor is 21. That makes the band 0.19 eV wide at half its height in the cold, and 0.33 eV at 300 K. The two states' parabolas cross 0.12 eV up, which is the classical barrier to capture without light. Any error in HSE06's gap passes into these energies. This capture is at the level (+2/+1), 0.38 eV above the valence-band top and 0.79 eV below the conduction-band bottom. That isn't among the levels above, since the state at a charge of +1 misses being stable by 0.05 eV where it comes nearest. In that state, with one unpaired electron and 42% of the atoms' spin on one Se and one Sc, it has 4 Se at 2.56 to 2.98 Å and 2 Sc at 2.61 to 3.10 Å. Stiff modes rule the phonons' mean energy, so the Huang–Rhys factor is a lower bound. In our tests in GaN, this method's emission peaks were 0.15 to 0.9 eV too low.", "That near the conduction-band bottom, and at so high a charge, (0/−2) may not lie in the gap at all, given the error of the correction for the cell's size. Not every starting structure settled in the search for a distortion that traps a hole at a charge of −2, so a lower state at a charge of −1 may have been missed.", "The level (0/−2) lies inside r²SCAN's own conduction band, and would leave the gap if it moved with that edge to HSE06's. Each charge's spin was chosen at a k-point that splits degenerate levels, and in PBEsol unless another came close there, so a higher one may be the true one. Only its likeliest places were calculated, so a lower one may have been missed. Only the nearest neighbours are listed, so longer bonds may be left out.", "The remaining notes are on the crystal's structure and ground state.", "At its size, the gap in r²SCAN is typically 20 to 40% too narrow, by our tests, and can be under half the real one."], "on_the_method": {"known_error": "This sort of defect wasn't checked systematically, but donors' levels deeper than 0.1 eV were 0.4 eV from measured ones on average, and anion vacancies' 0.6 eV; formation energies were 0.5 eV off for Schottky and Frenkel pairs, nearly all in halides, and a like calculation of neutral oxygen vacancies was 0.8 eV off."}}, "run_times": {"this_property": ["Our DFT code, r²SCAN single point (20 atoms, 24 k-points): 44 s on 4 vCPUs (Intel Xeon).", "Our DFT code, HSE06 single point (20 atoms, 48 k-points): 3.9 min on 32 vCPUs (Intel Xeon).", "Our DFT code, r²SCAN single point with band energies (20 atoms, 48 k-points, bands at 4 k-points): 11 s on 16 vCPUs (AMD EPYC).", "Our DFT code, r²SCAN DFPT Γ-point phonons, permittivity and Born charges with their ground state (20 atoms, 90 k-points, further k-points of its own for the field's response): 5.5 min on 16 vCPUs (AMD EPYC).", "pydefect, finite-size charge corrections, 17 runs: 2 to 3 s each on 4 vCPUs, summing to 35 s.", "Its runs, timed or not, include those on the perfect crystal, and any on an element, but not those behind its hull of competing phases."]}}